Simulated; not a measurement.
{"formula": "NbV2Mo", "space_group": "P4/mmm", "property": "orbital make-up of the electronic states", "method": {"name": "r²SCAN, with Löwdin's projections of the states", "program": "our DFT code", "known_error": "In our tests on 61 crystals, our DFT code and VASP agreed within 0.05 eV on a centre and 1 point on a share nine times in ten, but another choice of orbitals often changes a share by 10 to 60% of itself, and typically moves a centre by 0.1 eV, or by 0.3 for an early metal's d and 0.7 for a metal's p."}, "notes": ["Our DFT code projects the states on free atoms' orbitals, made orthogonal by Löwdin's method, and our own script averages over energy, so counts and shares are approximate.", "A shell's centre is the mean energy of the middle 80% of its filled states, over all its element's atoms, and its marks are the means around their 10% and 90% points. Its count includes its share of the bonds, so a formally empty shell has one too.", "Energies are from the Fermi level, and states are counted down to −17 eV. A shell may have gaps between its marks, so its centre is a mean and needn't be a level. Weight in a distant band can pull a mark far out, and the centre too.", "Densities of states are of both spins, and are converged to about 5%, except beside narrow peaks and in dips. Those at the Fermi level are averaged over about 0.1 eV, so beside a steep edge they take in its tail.", "The rest of the states lies in shells that aren't named, such as most elements' outer s, or in no orbital, as between the atoms. Most metals' empty p shells aren't projected on, so their neighbours' counts and shares take in part of that weight."], "caution": "The crystal's structure or ground state is in some doubt; see the notes after the results.", "values": {"filled_shells": {"Nb 4d": {"electrons_per_atom": 4.4, "centre_eV": -1.86, "lower_mark_eV": -3.5, "upper_mark_eV": -0.4}, "V 3d": {"electrons_per_atom": 3.9, "centre_eV": -1.46, "lower_mark_eV": -3.2, "upper_mark_eV": -0.3}, "Mo 4d": {"electrons_per_atom": 5.4, "centre_eV": -2.1, "lower_mark_eV": -3.6, "upper_mark_eV": -0.5}}, "states_at_the_fermi_level_per_eV_per_atom": 1.1, "mean_states_per_eV_per_atom_in_ranges_from_the_fermi_level": {"−1.5 to 0 eV": 1.4, "−0.3 to 0 eV": 1.46, "0 to 0.3 eV": 0.92, "0 to 1.5 eV": 0.65}, "shares_at_the_fermi_level_percent": {"V 3d": 51, "Nb 4d": 20, "Mo 4d": 15, "the rest": 15}, "states_at_the_fermi_level_per_eV_per_atom_of_its_element": {"Nb 4d": 0.87, "V 3d": 1.12, "Mo 4d": 0.64}}, "structure": {"cell": {"a": 3.098, "c": 6.263}, "sites": [["Nb", "1a", 0, 0, 0], ["V", "2h", 0.5, 0.5, 0.2622], ["Mo", "1b", 0, 0, 0.5]], "relaxed_in": "r²SCAN", "starting_structure": "a calculated one from the Alexandria database"}, "ground_state": {"method": "r²SCAN", "program": "our DFT code", "energy_above_hull_meV_per_atom": 72, "magnetic_order": "antiferromagnetic"}, "notes_on_the_results": {"notes": ["Within 1.5 eV of the Fermi level the density of states, per eV and atom and averaged over about 0.1 eV, is highest (1.85) at −0.35 eV. It stays above half of that from −2.38 to +0.18 eV, which reaches beyond those 1.5 eV. Within 1.5 eV of the Fermi level it is lowest (0.52) at +0.95 eV.", "The remaining notes are on the crystal's structure and ground state.", "DFT often gives a metal weak moments that the real one lacks, so this one's may not be real."]}, "run_times": {"this_property": ["Our DFT code, r²SCAN single point with density of states (8 atoms, 9×9×9 k-mesh, 16×16×16 k-mesh for the density of states, spin-polarised): 31 s on 16 vCPUs (AMD EPYC)."]}}